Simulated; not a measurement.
{"formula": "Ba6Pd2Ga", "space_group": "Fmmm", "property": "relaxed structure and formation energy", "method": {"name": "r²SCAN+rVV10", "program": "dft", "known_error": "On layered crystals in our tests, it missed measured formation enthalpies by 0.08 eV per atom and volumes by 1.9% on average. Its competing phases and elements may have used any of our builds. Put on one zero, their energies agreed within 0.13 meV per atom in nine of ten, but about one magnetic run in fifty ended in another state."}, "notes": ["A learned potential took the relaxation's first steps, and DFT finished it. No distortion of lower symmetry was looked for, except any that an order of spins or orbitals brings, so the crystal may be unstable against one.", "The hull is built from a list of measured and predicted phases of these elements, in the same method. Most of those were relaxed by a learned potential and then loosely by DFT, which in a few left the potential's cell as it was.", "In our tests the cohesive energies of 22 transition metals missed by 0.4 eV per atom on average, and a compound carries its elements' errors in proportion.", "The states at the Fermi level are averaged over about 0.1 eV.", "A label such as Ba1 counts that element's sites, in the structure's order.", "Our list of phases has no other structure of this formula, so none was compared."], "caution": "Some of these results are doubtful; see the notes after them.", "values": {"formation_energy_eV_per_atom": -0.343, "energy_above_hull_meV_per_atom": 51, "cohesive_energy_eV_per_atom": 3.15, "band_gap_eV": 0.0, "states_at_fermi_level_per_eV_per_atom": 0.63, "unenhanced_sommerfeld_coefficient_mJ_per_K2_per_mol_of_atoms": 1.49, "density_g_per_cm3": 5.08, "volume_Å3_per_atom": 40.15, "magnetic_order": "ferrimagnetic", "kind_of_order_is_decided_in_this_method": false, "net_moment_μB_per_formula_unit": 0.0, "dimensions_of_bonding": 2, "is_polar": false, "nearest_neighbours_Å": {"Ba–Pd": 3.26, "Ba–Ga": 3.39}, "neighbours": {"Ba1": "2 Pd at 3.26 Å, 2 Ga at 3.39 Å and 5 Ba (1 at 3.81 and 4 at 4.03 Å)", "Ba2": "3 Pd (2 at 3.34 and 1 at 3.40 Å), 1 Ga at 3.41 Å and 5 Ba (1 at 3.60, 2 at 3.85 and 2 at 4.03 Å)", "Pd": "8 Ba (2 at 3.26, 4 at 3.34 and 2 at 3.40 Å)", "Ga": "8 Ba (4 at 3.39 and 4 at 3.41 Å)"}, "shortest_distances_of_other_pairs_Å": {"Pd–Ga": 3.86}, "lowest_mixture_of_other_formulas": [{"formula": "Ba5Pd2Ga", "space_group": "I4/mcm", "share_of_atoms": 0.608, "formation_energy_eV_per_atom": -0.438, "structure_is_by_analogy": true}, {"formula": "Ba10Pd3", "space_group": "C2", "share_of_atoms": 0.304, "formation_energy_eV_per_atom": -0.3, "structure_is_from": "our own calculations"}, {"formula": "Ba3Ga2", "space_group": "C2/c", "share_of_atoms": 0.088, "formation_energy_eV_per_atom": -0.416, "structure_is_by_analogy": true}], "energy_above_that_mixture_meV_per_atom": 51}, "structure": {"cell": {"a": 5.607, "b": 15.296, "c": 16.854}, "sites": [["Ba", "8h", 0, 0.3756, 0], ["Ba", "16m", 0, 0.1175, 0.1717], ["Pd", "8i", 0, 0, 0.3429], ["Ga", "4a", 0, 0, 0]], "relaxed_in": "r²SCAN+rVV10", "before_relaxation": {"source": "a calculated one from the Alexandria database", "space_group": "Fmmm", "cell": {"a": 5.714, "b": 15.257, "c": 17.168}, "sites": [["Ba", "8h", 0, 0.3748, 0], ["Ba", "16m", 0, 0.1205, 0.1707], ["Pd", "8i", 0, 0, 0.341], ["Ga", "4a", 0, 0, 0]]}}, "notes_on_the_results": {"notes": ["The strongest bonds, judged by their lengths, form layers, and the shortest contact between those is Ba–Ba at 4.76 Å.", "The formation energy is relative to bcc Ba, fcc Pd (ferromagnetic in r²SCAN+rVV10, unlike the real metal; the moments lower that metal by about 10 meV per Pd atom) and α-Ga.", "The magnetic order is undecided, since the lowest states are too close to rank with confidence. DFT often gives a metal weak moments that the real one lacks, so this one's may not be real."]}, "run_times": {"relaxation_and_ground_state": ["The learned potential PET-MAD, first guess at the structure, which DFT may not use (9 atoms): 11 s on 4 vCPUs (Intel Xeon).", "r²SCAN+rVV10 single point, 7 runs (9 atoms): from 7 s (81 k-points, light settings) to 53 s (81 k-points, spin-polarised, light settings) on 4 vCPUs (AMD EPYC), summing to 2.9 min.", "r²SCAN+rVV10 single point, 4 runs (spin-polarised, light settings): from 16 s (9 atoms, 160 k-points) to 36 s (18 atoms, 80 k-points) on 16 vCPUs (AMD EPYC), summing to 1.7 min.", "r²SCAN+rVV10 relaxation, 3 runs (9 atoms): from 29 s (324 k-points, 3 steps) to 58 s (160 k-points, spin-polarised, 6 steps) on 16 vCPUs, summing to 2.4 min.", "r²SCAN+rVV10 single point with band energies (9 atoms, 324 k-points, bands at 121 k-points, spin-polarised): 52 s on 16 vCPUs (AMD EPYC).", "Together these used 91 vCPU-minutes."]}}